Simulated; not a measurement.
{"formula": "Sc4Pd9Al24", "space_group": "P-1", "property": "relaxed structure and formation energy", "method": {"name": "r²SCAN", "program": "dft", "known_error": "On alloys and other crystals with few anions or none in our tests, it missed measured formation enthalpies by 0.05 eV per atom and volumes by 1.5% on average. Its competing phases and elements may have used any of our builds. Put on one zero, their energies agreed within 0.13 meV per atom in nine of ten, but about one magnetic run in fifty ended in another state."}, "notes": ["A learned potential took the relaxation's first steps, and DFT finished it. No distortion of lower symmetry was looked for, except any that an order of spins or orbitals brings, so the crystal may be unstable against one.", "The hull is built from a list of measured and predicted phases of these elements, in the same method. Most of those were relaxed by a learned potential and then loosely by DFT, which in a few left the potential's cell as it was.", "In our tests the cohesive energies of 22 transition metals missed by 0.4 eV per atom on average, and a compound carries its elements' errors in proportion.", "The states at the Fermi level are averaged over about 0.1 eV.", "A label such as Sc1 counts that element's sites, in the structure's order.", "The formation energy is relative to hcp Sc (ferromagnetic in r²SCAN, unlike the real metal; the moments lower that metal by about 40 meV per Sc atom), fcc Pd (ferromagnetic in r²SCAN, unlike the real metal; the moments lower that metal by about 10 meV per Pd atom) and fcc Al.", "Our list of phases has no other structure of this formula, so none was compared."], "values": {"formation_energy_eV_per_atom": -0.713, "energy_above_hull_meV_per_atom": 0, "cohesive_energy_eV_per_atom": 4.48, "band_gap_eV": 0.0, "states_at_fermi_level_per_eV_per_atom": 0.22, "unenhanced_sommerfeld_coefficient_mJ_per_K2_per_mol_of_atoms": 0.52, "density_g_per_cm3": 4.88, "volume_Å3_per_atom": 16.43, "magnetic_order": "none", "dimensions_of_bonding": 3, "is_polar": false, "nearest_neighbours_Å": {"Pd–Al": 2.45, "Sc–Al": 2.98}, "neighbours": {"Sc1 and Sc2": "11 Al at 2.98 to 3.16 Å and 3 Pd at 3.25 to 3.29 Å", "Pd1 and Pd4": "8 Al at 2.50 to 2.62 Å", "Pd2, Pd3 and Pd5": "8 Al at 2.45 to 2.72 Å and 2 Sc at 3.25 to 3.29 Å", "Al1 and Al7": "4 Pd at 2.55 to 2.64 Å, 6 Al at 2.89 to 2.94 Å and 1 Sc at 3.16 Å", "Al2 and Al9": "3 Pd at 2.50 to 2.60 Å, 5 Al at 2.71 to 2.86 Å and 3 Sc at 2.98 to 3.16 Å", "Al3, Al8 and Al11": "3 Pd at 2.49 to 2.55 Å, 5 Al at 2.77 to 2.91 Å and 2 Sc at 2.99 to 3.01 Å", "Al4, Al10 and Al12": "2 Pd at 2.45 to 2.52 Å, 6 Al at 2.70 to 2.79 Å and 2 Sc at 3.02 to 3.07 Å", "Al5": "3 Pd (1 at 2.53 and 2 at 2.62 Å), 5 Al at 2.76 to 2.83 Å and 2 Sc at 3.04 Å", "Al6": "4 Pd (1 at 2.57, 1 at 2.71 and 2 at 2.72 Å) and 6 Al at 2.84 to 2.96 Å"}, "lowest_mixture_of_other_formulas": [{"formula": "Pd2Al3", "space_group": "P-3m1", "share_of_atoms": 0.405, "formation_energy_eV_per_atom": -0.804, "structure_is_from": "the Materials Project"}, {"formula": "Sc2Pd3Al9", "space_group": "C2/c", "share_of_atoms": 0.378, "formation_energy_eV_per_atom": -0.683, "structure_is_from": "Alexandria"}, {"formula": "ScAl3", "space_group": "Pm-3m", "share_of_atoms": 0.216, "formation_energy_eV_per_atom": -0.481, "structure_is_from": "the Materials Project"}], "energy_above_that_mixture_meV_per_atom": -25}, "structure": {"cell": {"a": 7.427, "b": 7.43, "c": 12.942, "alpha": 79.04, "beta": 84.49, "gamma": 60.11}, "sites": [["Sc", "2i", 0.0011, 0.7322, 0.8096], ["Sc", "2i", 0.3316, 0.0619, 0.8096], ["Pd", "1a", 0, 0, 0], ["Pd", "2i", 0.0081, 0.1121, 0.6392], ["Pd", "2i", 0.3247, 0.4538, 0.6386], ["Pd", "2i", 0.3283, 0.3283, 1.0001], ["Pd", "2i", 0.3334, 0.2045, 0.3608], ["Al", "2i", -0.0003, 0.813, 0.5612], ["Al", "2i", 0.0038, 0.3529, 0.942], ["Al", "2i", 0.004, 0.5585, 0.3216], ["Al", "2i", 0.1265, 0.8124, 0.1842], ["Al", "2i", 0.3297, 0.6862, 0.9518], ["Al", "2i", 0.333, 0.5213, 0.4367], ["Al", "2i", 0.3332, 0.1463, 0.5612], ["Al", "2i", 0.3349, 0.8877, 0.322], ["Al", "2i", 0.3337, 0.9845, 0.0578], ["Al", "2i", 0.3366, 0.3932, 0.183], ["Al", "2i", 0.337, 0.7702, 0.6767], ["Al", "2i", 0.4531, 0.3973, 0.817]], "relaxed_in": "r²SCAN", "before_relaxation": {"source": "a guess, made by putting other elements into another crystal's structure, and relaxing or resizing it with learned potentials", "space_group": "P-1", "cell": {"a": 7.441, "b": 7.444, "c": 12.911, "alpha": 79, "beta": 84.46, "gamma": 60.08}, "sites": [["Sc", "2i", 0.0008, 0.7323, 0.8095], ["Sc", "2i", 0.3317, 0.0625, 0.8095], ["Pd", "1a", 0, 0, 0], ["Pd", "2i", 0.0088, 0.1117, 0.6398], ["Pd", "2i", 0.3251, 0.4539, 0.6389], ["Pd", "2i", 0.328, 0.328, 1], ["Pd", "2i", 0.3331, 0.2043, 0.3603], ["Al", "2i", 0.0007, 0.8127, 0.5606], ["Al", "2i", 0.0032, 0.3526, 0.9428], ["Al", "2i", 0.0037, 0.5581, 0.3226], ["Al", "2i", 0.1275, 0.8111, 0.1837], ["Al", "2i", 0.3299, 0.6858, 0.9524], ["Al", "2i", 0.333, 0.5215, 0.4358], ["Al", "2i", 0.3336, 0.1469, 0.5607], ["Al", "2i", 0.3342, 0.8876, 0.3229], ["Al", "2i", 0.3337, 0.9839, 0.0573], ["Al", "2i", 0.3358, 0.3943, 0.1825], ["Al", "2i", 0.3375, 0.7707, 0.6761], ["Al", "2i", 0.4548, 0.3968, 0.8173]]}}, "notes_on_the_results": {"notes": ["The relaxed crystal is itself among the listed phases, one built by analogy with a form of Tm₄Pd₉Al₂₄.", "No lower state came from starting with parallel or opposed spins."]}, "run_times": {"relaxation_and_ground_state": ["The learned potential PET-MAD, first guess at the structure, which DFT may not use (37 atoms): 10 s on 4 vCPUs (Intel Xeon).", "r²SCAN single point, 13 runs: from 16 s (37 atoms, 18 k-points, spin-polarised) to 80 s (74 atoms, 40 k-points, spin-polarised, light settings) on 16 vCPUs, summing to 9.5 min.", "r²SCAN relaxation (37 atoms, 75 k-points, 5 steps): 44 s on 16 vCPUs (AMD EPYC).", "r²SCAN single point with band energies (37 atoms, 108 k-points, bands at 259 k-points): 86 s on 16 vCPUs (Intel Xeon).", "Together these used 3.1 vCPU-hours."]}}